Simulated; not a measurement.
{"material": "P6/mmm TiB₂(0001) on Fm-3m VH₂(111)", "family": "joints between two conductors", "design": {"substrate": "VH2", "film": "TiB2", "fit": 1}, "method": "One abrupt interface between two stoichiometric slabs in vacuum, at 0 K, with the film strained to the substrate. Indices are on the axes of each space group's standard setting. Each crystal was relaxed beforehand in r²SCAN+rVV10 in VASP. The learned potential PET-MAD ranked its faces and endings, and with D3 chose the arrangement, and but for magnetic metals and some other magnets set the film's thinning and inner displacements and each slab's far face, which DFT holds as they are. r²SCAN+rVV10 in our DFT code (PAW, 480 eV, dipole correction) relaxed up to 6 Å on each side of the interface, and the same atoms of each slab alone, for up to three pairs of endings. The values are those of the pair with the highest work of separation less the cost of its two cuts, which is the potential's less what the bare slabs gain in DFT.", "check_against_measurements": {"summary": "The works were compared with published values for 30 pairs. The 6 pairs of solid elements, whose values rest on estimated surface energies, were 0.27 J/m² off (root mean square), but the 24 of a metal on a carbide, nitride or boride, mostly measured as liquid drops and then raised by 28% (the median by which the solid metals' calculated surface energies exceed their liquids' measured surface tensions), were 1.3 J/m² too high on average, and their differences hardly beat predicting none (1.15 against 1.26 J/m²). The work functions of 41 faces, nearly all of elements, were 0.31 eV off, and 0.11 eV too low on average. Works between other compounds, and the distance, are unchecked. About a fifth of the library was added after this comparison: most of its magnets, ordered alloys and semimetals, every crystal of over 24 atoms, and those with Pr, Nd or a noble gas.", "properties": {"work of separation": {"bar": "missed, with an error in a change of 1.18 J/m², against a bar of 0.45 and 1.44 for predicting no change", "least_change_taken_as_resolved": "1.45 J/m²"}, "contact potential": {"bar": "missed, with an error in a change of 0.41 eV, against a bar of 0.30 and 0.82 for predicting no change", "least_change_taken_as_resolved": "0.45 eV"}}}, "warnings": ["VH₂ is taken to have no magnetic order, and so has no spin here, whether or not r²SCAN would give it a moment.", "Nothing tests how far the two crystals would react in time, or whether this interface could be grown. Other faces, endings or oxygen contents can give very different values."], "substrate": {"formula": "VH2", "space_group": "Fm-3m", "lattice_lengths_A": [4.182, 4.182, 4.182], "face": "(111)", "cells_in_the_ending": 1, "outer_planes_before_relaxing": "H, V at 0.6 Å, H at 1.2 Å, H at 2.4 Å", "on_the_relaxed_bare_face": "each element's outermost atom lies at a depth of 0.0 Å for H and 0.8 Å for V", "bare_work_function_eV": 4.53}, "film": {"formula": "TiB2", "space_group": "P6/mmm", "lattice_lengths_A": [3.026, 3.026, 3.219], "face": "(0001)", "cells_in_the_ending": 1, "outer_planes_before_relaxing": "Ti, B₂ at 1.6 Å", "on_the_relaxed_bare_face": "each element's outermost atom lies at a depth of 0.0 Å for Ti and 1.6 Å for B", "note": "The lattice lengths are the unstrained crystal's, and the bare levels the strained film's.", "bare_work_function_eV": 4.91}, "fit": "1 cell of TiB₂(0001) on 1 of VH₂(111), with [2-1-10] along [10-1], in 7.6 Å² and 24 atoms; the film is strained by −2.3% and −2.3% in the plane and +0.6% along its normal", "values": {"work_of_separation_J_per_m2": 4.55, "shortest_distance_across_A": 2.19, "contact_potential_eV": 0.37}, "standard_errors": {}, "definitions": {"work_of_separation_J_per_m2": "The energy to part the interface into two relaxed slabs, with the film still strained.", "shortest_distance_across_A": "The shortest distance between an atom of the substrate and one of the film.", "contact_potential_eV": "The film's work function less the substrate's, on the bare faces that join."}, "search": ["the learned potential PET-MAD, with D3's dispersion, relaxed 32 placings of 2 pairs of endings, and has a work of separation of 5.29 J/m² for this one", "VH₂ ends, before relaxing and in one cell of its face, in H, V at 0.6 Å, H at 1.2 Å, H at 2.4 Å", "TiB₂ ends, before relaxing and in one cell of its face, in Ti, B₂ at 1.6 Å"], "other_endings": ["in the same DFT with TiB₂ ending in B₂, Ti at 1.6 Å, which ranks 0.56 J/m² behind: contact potential +1.79 eV and work of separation 4.08 J/m², with a bare work function of 6.32 eV for TiB₂ and B–V nearest across (its joined cell's furthest atom, of H, moved 0.22 Å)"], "bonding": "shortest distance across 2.19 Å (Ti–H, the film's atom first); contacts within 1.17 times their covalent radii and 0.7 Å of both atoms' shortest: Ti–H 39.6 per nm² at 2.19–2.20 Å", "structure": {"cell_A": [[2.957, 0.0, 0.0], [-1.478, 2.561, 0.0], [0.0, 0.0, 34.56]], "symbols": "H V H H V H H V H H V H B B Ti B B Ti B B Ti B B Ti", "substrate_atoms": 12, "positions_from_the_learned_potential_A": [[0.0, 1.7, 6.59], [1.48, 2.55, 7.36], [1.48, 0.84, 7.89], [1.48, 2.56, 9.1], [1.48, 0.85, 9.71], [-0.0, 1.7, 10.3], [1.48, 0.85, 11.51], [0.0, 1.71, 12.11], [-1.48, 2.56, 12.7], [0.0, 1.71, 13.91], [0.0, 0.0, 14.53], [1.49, 0.85, 15.44], [1.49, 0.86, 27.97], [0.01, 0.0, 27.97], [0.01, 1.71, 26.44], [1.49, 0.86, 24.79], [0.01, 0.01, 24.79], [0.01, 1.71, 23.18], [1.49, 0.86, 21.57], [0.01, 0.01, 21.57], [0.01, 1.71, 19.96], [1.49, 0.86, 18.35], [0.01, 0.01, 18.37], [0.01, 1.71, 16.79]], "relaxed_positions_A": [[0.0, 1.7, 6.59], [1.48, 2.55, 7.36], [1.48, 0.84, 7.89], [1.48, 2.56, 9.1], [1.48, 0.85, 9.71], [-0.0, 1.7, 10.3], [1.48, 0.85, 11.51], [0.01, 1.7, 12.09], [-1.47, 2.55, 12.7], [0.02, 1.7, 13.91], [0.01, -0.01, 14.51], [1.49, 0.85, 15.54], [1.5, 0.85, 28.15], [0.02, -0.01, 28.15], [0.02, 1.7, 26.62], [1.5, 0.85, 24.98], [0.02, -0.0, 24.98], [0.02, 1.7, 23.37], [1.5, 0.85, 21.75], [0.02, -0.0, 21.75], [0.02, 1.7, 20.12], [1.5, 0.85, 18.48], [0.02, -0.0, 18.5], [0.02, 1.7, 16.92]], "largest_force_eV_per_A": 0.052}, "run_times": ["structure search with the learned potential PET-MAD and D3 (24 atoms): 67 s on 16 vCPUs (AMD EPYC).", "r²SCAN+rVV10 relaxation of a slab in our DFT code, 5 runs (12 to 24 atoms): 14 to 57 s each on 16 vCPUs (Intel Xeon).", "r²SCAN+rVV10 single point of a slab in our DFT code, 5 runs (12 to 24 atoms): 5 to 38 s each on 16 vCPUs (AMD EPYC, Intel Xeon)."]}